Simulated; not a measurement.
{"formula": "Bi2TeSe2", "space_group": "R3m", "property": "band gap under pressure", "method": {"name": "r²SCAN+rVV10, from cells of slightly less and more volume with the shape and atoms relaxed, at 0 K", "program": "dft", "known_error": "In our tests of r²SCAN on nine mostly stiff crystals without moments, the gap's dE/d ln V was on average 1.0 eV from the measured one and its dE/dP 7 meV per GPa, though a soft crystal's error per GPa can be many times that."}, "notes": ["Its molecules, chains or layers are only weakly bound to one another, so the modulus, and any slope per GPa, is rough.", "The remaining notes are on the crystal's structure and ground state.", "The ground state's two gaps alone don't show whether spin–orbit coupling has inverted the bands.", "Without spin–orbit coupling, the gap in r²SCAN+rVV10 of a compound of Pb, Bi or Po can be far wider than the real one, as it is in PbTe and Bi₂Te₃.", "With spin–orbit coupling a gap in r²SCAN+rVV10 is usually too narrow, unless the bands are inverted, so it needn't be nearer the real one than the gap without."], "caution": "Some of these results are doubtful; see the notes after them.", "values": {"gap_slope_with_pressure_meV_per_GPa": -149, "gap_slope_with_log_volume_eV": 4.46, "least_direct_gap_slope_with_log_volume_eV": 4.46, "hydrostatic_bulk_modulus_GPa": 29.9}, "structure": {"cell": {"a": 4.223, "c": 30.063}, "sites": [["Bi", "3a", 0, 0, 0], ["Bi", "3a", 0, 0, 0.2074], ["Te", "3a", 0, 0, 0.3927], ["Se", "3a", 0, 0, 0.6028], ["Se", "3a", 0, 0, 0.8235]], "relaxed_in": "r²SCAN+rVV10", "starting_structure": "a calculated one from the Materials Project"}, "ground_state": {"method": "r²SCAN+rVV10", "program": "dft", "energy_above_hull_meV_per_atom": 1, "band_gap_eV": 0.63, "band_gap_with_spin_orbit_eV": 0.08, "magnetic_order": "none"}, "notes_on_the_results": {"notes": ["With 2% less and more volume (steps of 0.02 in ln V), and the shape and atoms relaxed, the pressure changes by +0.67 and −0.53 GPa, which is a bulk modulus of 29.9 GPa. Each 1% of volume changes a by 0.16% and c by 0.68%.", "The r²SCAN+rVV10 gap changes by −89 meV when squeezed and by +89 meV when stretched, so dE/d ln V is 4.46 eV and dE/dP is −149.4 meV per GPa.", "The gap stays direct, so the least direct gap has nearly the same slope.", "Spin–orbit coupling more than halves the gap in r²SCAN+rVV10, so these values, which leave it out, may be far off.", "The remaining notes are on the crystal's structure and ground state.", "Learned potentials relaxed some other structures of this formula and put them higher, and DFT didn't calculate them, so one may still be lower."]}, "run_times": {"this_property": ["r²SCAN+rVV10 relaxation in a fixed cell, 5 runs (5 atoms, 338 k-points): from 6 s (1 step) to 16 s (4 steps) on 16 vCPUs (AMD EPYC), summing to 55 s.", "r²SCAN+rVV10 single point with band energies, 3 runs (5 atoms, bands at 34 k-points): from 8 s (169 k-points) to 17 s (200 k-points) on 4 vCPUs (AMD EPYC), summing to 35 s.", "Together these used 17 vCPU-minutes."]}}